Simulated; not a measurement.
{"formula": "V2Co3Ni3", "space_group": "Pmmm", "property": "Bader charges", "method": {"name": "r²SCAN, with Bader's analysis of the density", "program": "our DFT code", "known_error": "In our tests on over 100 crystals, our DFT code's and VASP's mean charges of an element differed by 0.01 e in the median, and by about 0.3 e at most, in perchlorates, where our DFT code's match a calculation with all the electrons."}, "notes": ["A Bader charge is not an oxidation state: in a salt it's usually smaller, and in an alloy it also counts how the atoms share the space.", "Our own script averages the atoms' charges, and gives any maximum of the density on a bond between two like atoms of a non-metal or metalloid to those atoms.", "Electrons between the atoms, as in an electride, count as an atom's unless the density has a maximum there.", "The remaining notes are on the crystal's structure and ground state.", "r²SCAN puts the magnetic metals Cr, Fe and Co too low in energy beside many of their compounds, so one that has been made can seem unstable, most of all where that element is among its competing phases.", "r²SCAN can give a metal moments that are too large, or that the real one lacks, and can choose the wrong order."], "values": {"mean_charges_e": {"V": 1.12, "Co": -0.3, "Ni": -0.45}, "mean_basin_volumes_Å3": {"V": 9.1, "Co": 11.5, "Ni": 11.6}}, "structure": {"cell": {"a": 3.513, "b": 3.565, "c": 6.975}, "sites": [["V", "2q", 0, 0, 0.2499], ["Co", "1b", 0.5, 0, 0], ["Co", "1d", 0.5, 0, 0.5], ["Co", "1e", 0, 0.5, 0], ["Ni", "1g", 0, 0.5, 0.5], ["Ni", "2t", 0.5, 0.5, 0.2497]], "relaxed_in": "r²SCAN", "starting_structure": "a calculated one from the Alexandria database"}, "ground_state": {"method": "r²SCAN", "program": "our DFT code", "energy_above_hull_meV_per_atom": 36, "magnetic_order": "ferrimagnetic"}, "run_times": {"this_property": ["Our DFT code, r²SCAN single point with Bader charges (8 atoms, 1,000 k-points, spin-polarised): 47 s on 16 vCPUs (AMD EPYC)."]}}